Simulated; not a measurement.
{"formula": "CaMg14FeO16", "space_group": "Pmmm", "property": "refractive index and optical absorption", "method": {"name": "r²SCAN+U by independent particles, moved to HSE06's gap, without excitons, local fields, phonons or spin–orbit coupling", "program": "dft", "known_error": "We have no test on magnets, and in our tests on 54 other crystals with direct gaps over 1.2 eV, it missed the refractive index measured below the gap by 3% on average."}, "notes": ["In a magnet one shift for all transitions is crude, and those within an ion's own shell, which colour many such crystals, are missing.", "The onsets share the error of HSE06's gap. In our tests on 44 magnetic insulators of 3d metals, HSE06 missed the measured gap, mostly an edge of absorption, by 0.7 eV on average, and was usually too wide.", "The remaining notes are on the crystal's structure and ground state.", "In our tests on oxides, the gap in r²SCAN with a U missed measured ones by 0.5 eV on average, and was about as often too wide as too narrow.", "r²SCAN+U can choose the wrong magnetic order, or give one to a crystal that really has none."], "caution": "Some of these results are doubtful; see the notes after them.", "structure": {"cell": {"a": 4.289, "b": 8.482, "c": 8.532}, "sites": [["Ca", "1a", 0, 0, 0], ["Mg", "1c", 0, 0, 0.5], ["Mg", "1g", 0, 0.5, 0.5], ["Mg", "2o", 0.5, 0.2558, 0], ["Mg", "2p", 0.5, 0.2513, 0.5], ["Mg", "2s", 0.5, 0, 0.2561], ["Mg", "2t", 0.5, 0.5, 0.2502], ["Mg", "4u", 0, 0.2536, 0.2552], ["Fe", "1e", 0, 0.5, 0], ["O", "1b", 0.5, 0, 0], ["O", "1d", 0.5, 0, 0.5], ["O", "1f", 0.5, 0.5, 0], ["O", "1h", 0.5, 0.5, 0.5], ["O", "2m", 0, 0.2622, 0], ["O", "2n", 0, 0.2511, 0.5], ["O", "2q", 0, 0, 0.2635], ["O", "2r", 0, 0.5, 0.2601], ["O", "4v", 0.5, 0.25, 0.2495]], "relaxed_in": "r²SCAN+U (U = 2.5 eV on Fe)", "starting_structure": "a calculated one from the Materials Project"}, "values": {"refractive_index_at_long_wavelengths": 1.76, "electronic_permittivity": 3.09, "refractive_index_at_589_nm": 1.78, "refractive_index_at_589_nm_by_polarisation": {"along a": 1.79, "along b": 1.78, "along c": 1.77}, "birefringence_at_long_wavelengths": 0.014, "birefringence_at_589_nm": 0.015, "abbe_number": 50, "onset_of_direct_absorption_at_1_per_μm_eV": 4.68, "onset_above_band_gap_eV": 1.32, "onset_of_direct_absorption_at_10_per_μm_eV": 6.18, "direct_absorption_at_589_nm_per_μm": 0, "efficiency_of_an_ideal_solar_cell_0.5_μm_thick_by_direct_absorption_percent": 0.0}, "ground_state": {"method": "r²SCAN+U", "program": "dft", "energy_above_hull_meV_per_atom": 42, "magnetic_order": "antiferromagnetic"}, "notes_on_the_results": {"notes": ["Every transition is moved up by 0.32 eV, which makes the least direct gap 3.38 eV, as in HSE06. The band gap in HSE06 is 3.36 eV, and without phonons nothing is absorbed between the two. The calculated cell, of 64 atoms, is nearly 32 copies of a smaller one, whose bands it folds together, so the least direct gap here may be an indirect gap of that smaller cell.", "The transition across r²SCAN+U's least direct gap is forbidden or nearly so: its Kane energy 2|p|²/m is under 0.01 eV. The first transition at that point whose mean Kane energy is 1 eV or more lies 2.13 eV higher.", "Direct absorption that is under 1 per μm, but can still matter in a thick piece, begins at the least direct gap of 3.38 eV.", "Some polarisation reaches 1 per μm at 4.65 eV, but from 4.77 to 5.08 eV none does, and only at 5.64 eV do they all. By axis, it is first reached at 5.08 eV along a, 4.65 eV along b and 5.64 eV along c. In between, the strongest absorption falls back to 0.43 per μm, at 4.82 eV.", "Up to 10 eV, the mean ε₂, smoothed by 0.1 eV, has a peak of 4.0 at 9.7 eV.", "A weaker band lies below the main absorption, and the onset at 1 per μm may be either's.", "The remaining notes are on the crystal's structure and ground state.", "The lowest calculated mixture of competing phases rests on the fitted energy of Fe, with which that metal's compounds are usually off by 0.1 eV for each of its atoms, and seldom by over 0.3. Alloys and other metal-rich compounds of Fe are left out in r²SCAN+U, and one of them might lower the mixture."]}, "run_times": {"this_property": ["HSE06 single point (64 atoms, 2×2×2 k-mesh, spin-polarised): 47 s on 16 vCPUs (AMD EPYC).", "HSE06 single point (64 atoms, 2×2×2 k-mesh, spin-polarised): 34 s on 32 vCPUs (AMD EPYC).", "PBEsol+U single point, 2 runs (64 atoms, 9 k-points, spin-polarised): 20 to 21 s each on 4 vCPUs (AMD EPYC).", "PBEsol+U search for the lowest filling of the orbitals (64 atoms, 9 k-points, spin-polarised, light settings): 3.6 min on 16 vCPUs (AMD EPYC).", "r²SCAN+U single point with independent-particle optics (64 atoms, 81 k-points, 434 bands, k·p interpolation between the k-points, spin-polarised): 4.1 min on 16 vCPUs (AMD EPYC).", "r²SCAN+U single point with independent-particle optics (64 atoms, 81 k-points, 1 k-point for the optics, 109 empty bands, spin-polarised): 81 s on 16 vCPUs (AMD EPYC).", "Together these used 3.0 vCPU-hours."]}}